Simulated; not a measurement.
{"formula": "BaNdGaO4", "space_group": "P2_12_12_1", "property": "electric field gradients and quadrupole couplings", "method": {"name": "r²SCAN", "program": "our DFT code", "known_error": "In our tests on 74 crystals, 83 quadrupole couplings of various elements lay typically 10% from the measured ones, and within 25% four times in five, though small ones can be far off."}, "notes": ["The gradients are for atoms at rest. Vzz is the tensor's principal value of largest size. A coupling is the size of eQVzz/h, for the isotope's tabulated quadrupole moment Q (Stone, IAEA, INDC(NDS)-0833, 2021). A site's number counts its element's sites in the structure's order.", "Any hyperfine field from the 4f moments of Nd is left out.", "The remaining notes are on the crystal's structure and ground state.", "Nd is calculated as trivalent, with its 4f electrons held in the core, so their moment and levels are left out. Its PAW file is pslibrary's, regenerated with an added f projector that was set by agreement with VASP.", "The gap in r²SCAN is usually too narrow, but the 4f levels that are left out, above all Pr's and Tb's, can really lie inside a wide gap, and make the real one narrower still."], "caution": "Some of these results are doubtful; see the notes after them.", "structure": {"cell": {"a": 5.861, "b": 7.113, "c": 9.942}, "sites": [["Ba", "4a", 0.0058, 0.0797, 0.4211], ["Nd", "4a", 0.0136, 0.2476, 0.7996], ["Ga", "4a", 0.0134, 0.5347, 0.4172], ["O", "4a", 0.0009, 0.9017, 0.9227], ["O", "4a", 0.1648, 0.7504, 0.4707], ["O", "4a", 0.2436, 0.4469, 0.3036], ["O", "4a", 0.2445, 0.9859, 0.183]], "relaxed_in": "r²SCAN", "starting_structure": "a measured one from the Crystallography Open Database"}, "values": {"sites": {"Ba": {"Vzz_1e21_V_per_m2": 11.1, "asymmetry": 0.89, "isotope": "137Ba", "quadrupole_coupling_size_MHz": 63.1, "highest_NQR_line_MHz": 35.4}, "Nd": {"Vzz_1e21_V_per_m2": null}, "Ga": {"Vzz_1e21_V_per_m2": 7.02, "asymmetry": 0.71, "Vzz_axis": "at 72° to its shortest bond (to O)", "isotope": "69Ga", "quadrupole_coupling_size_MHz": 29.0, "highest_NQR_line_MHz": 15.7}, "O1": {"Vzz_1e21_V_per_m2": 5.48, "asymmetry": 0.32, "isotope": "17O", "quadrupole_coupling_size_MHz": 3.39, "highest_NQR_line_MHz": 0.999}, "O2": {"Vzz_1e21_V_per_m2": 5.4, "asymmetry": 0.38, "isotope": "17O", "quadrupole_coupling_size_MHz": 3.34, "highest_NQR_line_MHz": 0.975}, "O3": {"Vzz_1e21_V_per_m2": 3.54, "asymmetry": 0.23, "isotope": "17O", "quadrupole_coupling_size_MHz": 2.19, "highest_NQR_line_MHz": 0.65}, "O4": {"Vzz_1e21_V_per_m2": 5.83, "asymmetry": 0.43, "isotope": "17O", "quadrupole_coupling_size_MHz": 3.61, "highest_NQR_line_MHz": 1.05}}}, "ground_state": {"method": "r²SCAN", "program": "our DFT code", "energy_above_hull_meV_per_atom": 0, "magnetic_order_without_4f_moments": "none"}, "notes_on_the_results": {"notes": ["In 10²¹ V/m², Vzz comes out as +7.73 (asymmetry 0.83) at Nd. That isn't given as a value, since the 4f electrons are frozen as a round shell, which leaves out their own gradient.", "By Löwdin's projections, Ga's p orbital along the axis of Vzz holds 0.45 electrons, and the two across it 0.48 each on average. These counts move charge from anions to cations, so they compare only between sites with like neighbours, and to about 0.03 electron. In our tests an imbalance of under 0.2 electron followed the gradient poorly.", "Where the asymmetry is near 1, Vzz's sign and axis say little."]}, "run_times": {"this_property": ["Our DFT code, r²SCAN single point with electric field gradients (28 atoms, 90 k-points): 21 s on 16 vCPUs (AMD EPYC).", "Our DFT code, r²SCAN single point (28 atoms, 90 k-points): 27 s on 16 vCPUs (AMD EPYC).", "Together these used 13 vCPU-minutes."]}}